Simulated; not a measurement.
{"material": "amorphous Ga₂₁Te₇₉", "family": "selector and phase-change alloys", "design": {"base": "Te", "second": "Ga", "second_percent": 21, "third": null, "third_percent": 0, "fourth": null, "fourth_percent": 0}, "nominal_atomic_percent": {"Ga": 21.0, "Te": 79.0}, "method": "One cell of this glass. A learned potential (a NEP) made a melt of about 100 atoms at 1400 K. The DFT code then cooled it on r²SCAN+rVV10's own forces, from 1200 to 300 K at 14 K/ps under 0.3 GPa, at Γ, with large-core PAW datasets, a cutoff of 300 eV, a smearing of 0.15 eV, steps of 12 fs and a loose convergence of the electrons. It then relaxed the atoms and the volume at 0 K, with its usual datasets. One cell's values scatter about the glass's. The load was chosen to bring six trial glasses near their measured densities when a learned potential cooled them. So fast a quench leaves more disorder than a real glass has, and the composition may really crystallise or unmix. The DFT code calculated the cells in r²SCAN+rVV10 at Γ, without spin. A cell counts as relaxed if no force is over 0.15 eV/Å. A learned potential proposes how the ions follow a strain or a field, and directions in which it slides are pinned. That can leave one cell's modulus a fifth too high. The moduli are Voigt's averages, an upper bound. Neighbours are counted within 0.4 Å of the sum of their covalent radii but not across four-membered rings, and their means are over the atoms. The mean bond length averages each kind of bond's median. The formation energy is from the elements' crystals, in the same build and at the same cutoff but on their own k-meshes, with no correction. The electrons' responses are plain r²SCAN's. ε∞ and the Born charges are by perturbation theory, on a shifted 2×2×2 mesh. The spectrum is the DFT code's, of independent electrons on a 2×2×2 mesh, with the empty bands raised by HSE06's shift. Tauc's line is fitted where α is 100,000 to 400,000 per cm. The index is at 1550 nm, from that spectrum alone. The index leaves out the defects' absorption, below the Tauc gap or under 0.25 eV in r²SCAN. From that cut up to the foot of the range of Tauc's fit, or to 0.2 eV above the cut if that is higher, ε₂ is capped by a curve of Tauc's form, (1 − cut/E)², which is scaled to meet the spectrum there, so that ε₂ falls to zero with no step. That shape is a choice. The cut, and the share of ε₂ that the cap keeps, are the whole glass's. A nearly gapless cell's index can be a fifth from the others'.", "check_against_measurements": "None of these values has been checked against measurements.", "atoms_in_the_cell": {"Ga": 20, "Te": 77}, "density_g_per_cm3": 5.441, "youngs_modulus_gpa": null, "mean_coordination": 2.825, "mean_bond_length_angstrom": 2.735, "formation_energy_ev_per_atom": -0.1, "static_dielectric_constant": 28.005, "refractive_index": 3.911, "tauc_gap_ev": 0.84, "bulk_modulus_gpa": null, "shear_modulus_gpa": null, "electronic_dielectric_constant": 13.782, "hse06_gap_between_levels_at_gamma_ev": 1.078, "failures": [], "structure_relaxed_by_dft": {"cubic_cell_side_angstrom": 15.072, "positions_angstrom": {"Ga": [[9.248, 12.854, 1.941], [0.54, 7.028, 15.057], [6.535, 9.557, 8.752], [11.61, 12.453, 4.83], [4.442, 4.286, 9.111], [8.68, 0.848, 0.322], [13.166, 0.586, 6.295], [5.574, 11.779, 9.106], [0.502, 13.878, 12.981], [6.962, 4.858, 2.567], [9.835, 4.213, 1.007], [12.581, 4.45, 5.904], [13.075, 14.671, 9.805], [4.402, 9.828, 2.789], [10.913, 11.281, 9.048], [12.992, 5.314, 12.379], [13.156, 11.803, 11.812], [9.912, 9.496, 6.198], [6.357, 8.011, 5.177], [3.424, 10.014, 6.837]], "Te": [[5.693, 1.39, 6.406], [1.461, 14.983, 0.043], [3.845, 6.052, 1.041], [3.133, 11.785, 1.571], [1.966, 12.743, 3.988], [2.851, 2.013, 11.809], [14.379, 7.539, 12.797], [9.766, 4.996, 9.27], [0.185, 3.376, 2.289], [4.429, 13.145, 12.909], [14.385, 7.463, 2.185], [8.028, 7.952, 7.205], [7.041, 13.165, 3.382], [14.305, 3.217, 13.249], [13.464, 12.067, 9.199], [1.431, 4.424, 14.951], [14.606, 6.044, 5.801], [11.329, 8.742, 9.642], [12.054, 3.437, 8.462], [7.35, 9.178, 11.273], [12.979, 2.361, 4.359], [4.418, 1.703, 9.496], [5.693, 12.755, 0.263], [6.198, 4.903, 7.32], [14.605, 1.196, 8.403], [7.682, 7.447, 2.921], [6.913, 2.136, 13.811], [1.379, 9.586, 5.307], [10.124, 10.399, 1.505], [10.576, 6.036, 5.216], [1.299, 3.928, 6.037], [1.908, 0.469, 3.876], [4.681, 3.921, 3.419], [14.293, 11.94, 2.027], [6.931, 13.902, 9.739], [6.961, 14.061, 6.944], [0.743, 3.919, 10.647], [4.436, 6.262, 5.519], [4.777, 5.112, 11.644], [2.941, 0.943, 6.387], [9.213, 3.855, 3.582], [12.091, 8.166, 6.836], [1.96, 14.39, 10.857], [11.395, 9.856, 3.917], [9.357, 12.045, 11.035], [2.089, 5.23, 8.378], [13.129, 5.091, 1.655], [13.488, 5.581, 9.769], [12.973, 14.418, 12.482], [6.452, 9.299, 1.226], [10.605, 1.085, 6.874], [12.546, 11.005, 0.115], [2.031, 6.484, 12.047], [7.903, 2.966, 9.64], [4.128, 8.415, 8.798], [9.74, 12.033, 6.802], [5.067, 1.57, 1.716], [9.017, 1.811, 11.894], [4.315, 10.665, 11.365], [0.362, 11.213, 13.046], [10.561, 6.632, 0.287], [10.492, 15.036, 9.398], [3.282, 12.439, 7.889], [2.674, 7.908, 3.349], [5.51, 10.482, 5.109], [7.489, 0.839, 2.824], [2.887, 8.151, 14.394], [10.989, 14.315, 3.129], [11.111, 10.175, 12.306], [1.768, 11.449, 10.234], [13.873, 13.192, 5.826], [14.193, 14.664, 1.497], [8.633, 13.465, 14.518], [7.223, 6.423, 11.229], [7.405, 4.682, 14.98], [10.471, 5.751, 12.715], [10.959, 2.053, 0.119]]}}, "notes_on_the_results": {"why_null": "Values of youngs_modulus_gpa, bulk_modulus_gpa and shear_modulus_gpa that aren't known to be sound are left out."}, "run_times": ["melt and quench on a learned NEP in LAMMPS, and an anneal on PET-MAD-S 1.6, of which only 4 hot melts are used here, 6 runs (97 to 104 atoms): 802 to 1,197 s each on 4 vCPUs (AMD EPYC).", "r²SCAN+rVV10 dynamics in the DFT code, for one of a quench's four stages, 16 runs (97 to 104 atoms): 160 to 202 s each on one H100.", "r²SCAN+rVV10 relaxation, 4 runs (97 to 104 atoms): 118 to 466 s each on 8 vCPUs (AMD EPYC, Intel Xeon).", "r²SCAN optical spectrum and HSE06 levels in the DFT code, 4 runs (97 to 104 atoms): 131 to 295 s each on 16 vCPUs (AMD EPYC, Intel Xeon).", "r²SCAN+rVV10 elastic constants in the DFT code, with the ions' moves proposed by the learned potential PET-MAD-S 1.6, 4 runs (97 to 104 atoms): 211 to 283 s each on 16 vCPUs (AMD EPYC, Intel Xeon).", "r²SCAN response to a field in the DFT code, 3 runs (97 to 104 atoms): 24 to 29 s each on one H100.", "r²SCAN+rVV10 force constants in the DFT code, along moves proposed by the learned potential PET-MAD-S 1.6, 3 runs (97 to 104 atoms): 123 to 371 s each on 16 vCPUs (AMD EPYC, Intel Xeon)."]}